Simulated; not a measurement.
{"reaction": "GaH2F → GaH2 + F", "what": "Loss of F from fluorodihydridogallium as a radical, in the gas", "about": "Each species is calculated as one uncharged molecule in vacuum, in its lowest form found, whatever its form in a real solid, liquid or vapour. Molecules are chosen to fill series, and some have never been made.", "series": ["Loss of F from MH2F as a radical, in the gas", "Loss of X from GaH2X as a radical, in the gas", "Loss of F from GaFZ2 as a radical, in the gas", "Loss of F from GaFₙH₃₋ₙ as a radical, in the gas"], "method": {"program": "The DFT code, in Gaussian basis sets, with all electrons and scalar relativity (X2C).", "structures": "Shapes, conformers and spins were searched with the learned potential OrbMol-v2. The lowest few of each spin were then relaxed in PBE0-D3(BJ), which also gave the harmonic vibrations. That used x2c-TZVPPall on C and H, and the energies' basis on other atoms.", "energies": "Single points on those structures, each with a search for lower electronic states, in x2c-TZVPPall (quadruple zeta from K on) with added diffuse functions, and with no counterpoise correction. Open shells are unrestricted, and so is a singlet where that lowers it. Each species has the spin that is lowest in ωB97M-V, which is the main method. ωB97M(2) is a double hybrid.", "CCSD(T)": "On restricted Hartree–Fock orbitals, in x2c-TZVPPall, plus MP2's change on going to x2c-QZVPPall with added diffuse functions. Hf to Hg instead have cc-pwCVTZ-PP and cc-pwCVQZ-PP, with core potentials. The valence is correlated, with any shells just under it, and the rest is frozen. It isn't extrapolated to a complete basis.", "thermal_terms": "An ideal gas at 1 bar, of rigid rotors with PBE0-D3(BJ)'s unscaled harmonic vibrations. The entropy of modes under about 100 cm⁻¹ is damped by Grimme's formula. Only one conformer counts, so entropies and free energies of floppy molecules are rough. All the methods share these terms, and the spin–orbit shift.", "charges_and_bond_orders": "Intrinsic charges and spin populations come from the DFT code's own form of intrinsic atomic orbitals, and bond orders are Wiberg–Mayer indices in similar orbitals.", "spin_orbit_coupling": "Only degenerate radicals' first-order lowering is counted, from their PBE0 orbitals, or for a free atom from the DFT code's built-in PBE atom."}, "check_against_measurements": "This reaction counts as unchecked, as the check had too few cases like it. On 36 measured main-group bond enthalpies (nearly all to H, halogens or alkyls, and none of them to Ga or In), ωB97M-V is off by a mean of 10 kJ/mol (3.1%), and passes the marks that were set beforehand.", "check_of_the_search": "Of 139 random reactions that were searched again, with 2.5 times the effort and other random starts, 0 of 263 species and 2 of 32 saddles came out over 4 kJ/mol lower. The largest fall in a barrier was 41 kJ/mol (13%). The reaction enthalpies moved by a mean of 0.1 kJ/mol (0.04%). That leaves out 1 whose repeat hadn't ended.", "products_less_reactants": {"enthalpy_at_298_K_kJ_per_mol": {"ωB97M-V": 550.9, "PBE0-D3(BJ)": 538.4, "r²SCAN-D4": 548.7, "ωB97M(2)": 554.7, "CCSD(T)": 555.6}, "agreement": "The 5 values agree on its sign. They span 17 kJ/mol, or 3% of ωB97M-V's.", "its_parts_kJ_per_mol": {"ωB97M-V electronic energy": 560.7, "spin–orbit shift": -1.7, "PBE0-D3(BJ) zero-point energy": -13.4, "heating to 298 K": 5.3}, "PBE0-D3(BJ)_entropy_at_298_K_J_per_mol_K": 131, "ωB97M-V_Gibbs_energy_at_1_bar_kJ_per_mol": {"298 K": 512, "500 K": 485, "700 K": 458}, "D3(BJ)_dispersion's_part_of_PBE0's_value_kJ_per_mol": 0.9}, "the_broken_bond_in_PBE0-D3(BJ)": {"ligand": "F", "distances_Å": {"Ga–F": 1.752}, "bond_order": 0.7, "relaxed_force_constant_N_per_m": 393, "ligand's_intrinsic_charge_e": -0.58, "ligand's_Bader_charge_e": -0.74, "electronic_energy_to_part_the_unrelaxed_fragments_kJ_per_mol": 554, "their_relaxation_afterwards_kJ_per_mol": {"the rest": -7, "the ligand": 0}}, "ceilings_on_the_rate": {"method": "A rough ceiling, as no path was searched: the equilibrium constant, times the rate at which the two products would rejoin if every collision of hard spheres 5 Å across did so, and at most kT/h. A barrier to rejoining, a change of spin or the need to line up makes the real rate lower, perhaps by powers of ten. It's the forward rate alone, in the high-pressure limit, so a small molecule at a reactor's pressure can be far slower, and a surface far faster. The rates aren't checked against measurements, and an error of 10 kJ/mol changes one 8-fold at 300 °C. The methods share their entropies, whose error can be tenfold too, and isn't in the spread.", "200 °C": {"log10_of_the_rate_per_s": {"ωB97M-V": -44.0, "PBE0-D3(BJ)": -42.6, "r²SCAN-D4": -43.7, "ωB97M(2)": -44.4, "CCSD(T)": -44.5}, "spread_across_methods_in_powers_of_ten": 1.9, "in_ωB97M-V": {"set_by": "the products' parting", "ΔH_kJ_per_mol": 552, "log10_of_the_prefactor_of_exp(−ΔH/RT)_per_s": 17.0}}, "300 °C": {"log10_of_the_rate_per_s": {"ωB97M-V": -33.4, "PBE0-D3(BJ)": -32.2, "r²SCAN-D4": -33.2, "ωB97M(2)": -33.7, "CCSD(T)": -33.8}, "spread_across_methods_in_powers_of_ten": 1.6, "in_ωB97M-V": {"set_by": "the products' parting", "ΔH_kJ_per_mol": 552, "log10_of_the_prefactor_of_exp(−ΔH/RT)_per_s": 17.0}}, "400 °C": {"log10_of_the_rate_per_s": {"ωB97M-V": -25.9, "PBE0-D3(BJ)": -25.0, "r²SCAN-D4": -25.8, "ωB97M(2)": -26.2, "CCSD(T)": -26.3}, "spread_across_methods_in_powers_of_ten": 1.3, "in_ωB97M-V": {"set_by": "the products' parting", "ΔH_kJ_per_mol": 553, "log10_of_the_prefactor_of_exp(−ΔH/RT)_per_s": 16.9}}}, "species": [{"species": "GaH2F", "name": "fluorodihydridogallium", "formula": "H2FGa", "spin": "singlet", "starts_relaxed": {"by the learned potential": 16, "by DFT, until clearly higher": 3}, "in_PBE0-D3(BJ)": {"bonds_to_the_centre": [{"ligand": "H", "count": 2, "distances_Å": {"Ga–H": 1.54}, "bond_order": 0.92, "relaxed_force_constant_N_per_m": 242, "ligand's_intrinsic_charge_e": -0.16}, {"ligand": "F", "count": 1, "distances_Å": {"Ga–F": 1.752}, "bond_order": 0.7, "relaxed_force_constant_N_per_m": 393, "ligand's_intrinsic_charge_e": -0.58}], "angles_degrees": {"F–Ga–H": [113], "H–Ga–H": [133]}, "centre's_charge_e": {"intrinsic": 0.9, "Bader": 1.44}, "dipole_moment_D": 2.35, "highest_filled_level_eV": -9.0, "orbital_gap_eV": 7.35, "zero_point_energy_kJ_per_mol": 39.8, "entropy_at_298_K_J_per_mol_K": 253, "strongest_harmonic_infrared_bands_[cm⁻¹,km/mol]": [[522, 63], [641, 108], [661, 156], [737, 32], [2047, 198]], "atoms_Å": "Ga 0.000 0.000 0.000; H 1.505 -0.113 0.305; H -0.959 -0.807 -0.895; F -0.783 1.320 0.846"}}, {"species": "GaH2", "name": "gallium dihydride", "formula": "H2Ga", "spin": "doublet", "⟨S²⟩_in_ωB97M-V": 0.752, "starts_relaxed": {"by the learned potential": 8, "by DFT, until clearly higher": 3}, "in_PBE0-D3(BJ)": {"bonds_to_the_centre": [{"ligand": "H", "count": 2, "distances_Å": {"Ga–H": 1.58}, "bond_order": 0.95, "relaxed_force_constant_N_per_m": 196, "ligand's_intrinsic_charge_e": -0.14}], "angles_degrees": {"H–Ga–H": [121]}, "centre's_charge_e": {"intrinsic": 0.29, "Bader": 0.75}, "centre's_intrinsic_spin_population": 0.84, "dipole_moment_D": 0.19, "highest_filled_level_eV": -5.59, "orbital_gap_eV": 3.2, "zero_point_energy_kJ_per_mol": 26.4, "entropy_at_298_K_J_per_mol_K": 225, "strongest_harmonic_infrared_bands_[cm⁻¹,km/mol]": [[737, 116], [1803, 93], [1872, 370]], "atoms_Å": "Ga 0.000 0.000 0.000; H -1.482 -0.367 0.408; H 0.833 -0.936 -0.963"}}, {"species": "F", "name": "fluorine atom", "formula": "F", "smiles": "[F]", "spin": "doublet", "⟨S²⟩_in_ωB97M-V": 0.752}], "run_times": ["search over shapes, conformers and spins, with the learned potential OrbMol-v2, 2 runs (3 to 4 atoms): 19 to 20 s each on 4 vCPUs (AMD EPYC).", "PBE0-D3(BJ) relaxations and vibrations, in the DFT code, 3 runs (1 to 4 atoms): 4 to 57 s each on 4 vCPUs (AMD EPYC).", "single points in four functionals, with PBE0's charges and bond orders, in the DFT code, 3 runs (1 to 4 atoms): 3 to 21 s each on 4 vCPUs (AMD EPYC).", "CCSD(T) in a triple-zeta basis, and MP2 in a quadruple-zeta one, in the DFT code, 3 runs (1 to 4 atoms): 4 to 11 s each on 4 vCPUs (AMD EPYC).", "PBE0-D3(BJ) single points of the two unrelaxed fragments, in the DFT code (3 atoms): 5 s on 4 vCPUs (AMD EPYC)."]}